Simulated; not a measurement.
{"formula": "Sc3CoGa5", "space_group": "P-62m", "property": "dilute substitutional solute", "of": {"solute": "Al"}, "method": {"name": "r²SCAN supercell, relaxed in a fixed cell and corrected for its strain", "program": "dft", "known_error": "In pure non-magnetic metals, plain r²SCAN missed 22 measured heats of solution by 0.13 eV on average and up to 0.5, 32 changes of volume by 0.6 Å³ and up to 3.8, with transition metals' the worst, and 18 bindings with a vacancy by 0.07 eV and up to 0.2, and all three heats at saturation were 0.3 to 0.7 eV too high; no compound was checked."}, "notes": ["One atom of Al took the place of one of Ga or Co or Sc in a supercell of 54 atoms that repeats every 10.4 Å, and the atoms were relaxed in the fixed cell. Each of four unlike sites was calculated.", "An element's sites are numbered in the order in which the structure lists them."], "caution": "The crystal's structure or ground state is in some doubt; see the notes after the results.", "structure": {"cell": {"a": 6.574, "c": 4.014}, "sites": [["Sc", "3f", 0.403, 0, 0], ["Co", "1a", 0, 0, 0], ["Ga", "2d", "1/3", "2/3", 0.5], ["Ga", "3g", 0.7636, 0, 0.5]], "relaxed_in": "r²SCAN", "starting_structure": "a guess, made by putting other elements into another crystal's structure, and relaxing or resizing it with learned potentials"}, "values": {"replaces": "Ga", "site": ["Ga", "3g", 0.7636, 0, 0.5], "heat_of_solution_from_its_element_eV": -0.87, "chemical_potential_of_the_replaced_atom_for_that_heat_from_its_element_eV": -0.79, "heat_of_solution_at_saturation_eV": -0.14, "change_of_volume_Å3_per_solute_atom": 0.7}, "ground_state": {"method": "r²SCAN", "program": "dft", "energy_above_hull_meV_per_atom": 0, "magnetic_order": "none"}, "notes_on_the_results": {"notes": ["Its heat of solution on Ga2 is −0.87 eV, counted from fcc Al (space group Fm-3m), so dissolving it gives off heat. That is for the growth of the host that favours the solute most, with a chemical potential, counted from the element at 0 K, of −0.79 eV for Ga, in equilibrium with solid ScGa from the Materials Project and solid Sc₂Co₃Ga from OQMD. The heat would be −0.33 eV on Co, −0.15 eV on Ga1 and 0.51 eV on Sc, in the growth that favours each. So those differences needn't be site preferences. The Al prefers the site of Ga2 to that of Co by 0.98 eV where the host is grown poorest in Ga, the site of Ga2 to that of Co by 0.33 eV where it is poorest in Co, and the site of Ga2 to that of Co by 0.14 eV where it is poorest in Sc. At saturation the heat on Ga2 is −0.14 eV, with chemical potentials, counted from the elements at 0 K, of −0.58 eV for Al and −0.63 eV for Ga, in equilibrium with solid CoAl from the Materials Project, solid ScGa from the Materials Project and solid Sc₂Ga₂Al from Alexandria. That heat depends on how stable solid Sc₂Ga₂Al really is, for which only a predicted structure was used. With little or no cost even then, it may dissolve far beyond the dilute limit, or form a compound that isn't listed.", "With the Al on Ga2, relaxing moves the nearest atoms: 2 Co by under 0.01 Å; 4 Ga by 0.01 Å inwards. The Al ends 0.05 Å off the site, and as nearest neighbours has 2 Co at 2.50 Å and 4 Ga at 2.59 to 2.65 Å. By the cell's stress and the host's bulk modulus, each atom of Al would swell the crystal by 0.7 Å³, or 4% of a mean atom's volume. This state has no moments, and no run started with one on the solute.", "On Co the Al would change the volume by +10.3 Å³, and has 6 Ga at 2.68 Å and 3 Sc at 2.87 Å. On Ga1 it would change the volume by +2.1 Å³, and has 3 Ga at 2.57 Å and 6 Sc at 2.86 Å. On Sc it would change the volume by −3.7 Å³, and has 1 Co at 2.40 Å and 10 Ga at 2.83 to 3.31 Å.", "No site between the atoms was calculated. Each cell was relaxed again after the Al had been pushed 0.3 Å off its place, so that no symmetry could hold it. That gained no more than 0.02 eV. A lower form may still have been missed. Zero-point motion and the entropy of vibrations are left out.", "The remaining notes are on the crystal's structure and ground state.", "Learned potentials relaxed some other structures of this formula and put them higher, and DFT didn't calculate them, so one may still be lower."]}, "run_times": {"this_property": ["Choice of a supercell: 4 s on 16 vCPUs (AMD EPYC).", "r²SCAN single point, 11 runs: from 19 s (9 atoms, 1,050 k-points) to 5.6 min (54 atoms, 175 k-points) on 16 vCPUs, summing to 22 min.", "r²SCAN relaxation in a fixed cell, 12 runs (54 atoms, 3×3×3 k-mesh): from 24 s (3 steps) to 2.5 min (5 steps) on 16 vCPUs, summing to 12 min.", "Together these used 9.1 vCPU-hours.", "Its runs, timed or not, include those on the perfect crystal, but not any shared ones behind its elements' energies and its competing phases."]}}